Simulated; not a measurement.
{"formula": "La2Zn7Ge", "space_group": "P-4m2", "property": "optical response and colour of a metal", "method": {"name": "r²SCAN", "program": "dft", "known_error": "In our tests on 21 metals, its reflectance near 633 nm missed the measured one by 4 percentage points in the median, but by 19 to 28 in copper, TiN and AuAl₂, and in an earlier test by 38 in VN."}, "notes": ["The spectrum is that of independent particles, without local fields or spin–orbit coupling. The free electrons' damping isn't calculated, but taken as 0.1 eV. The transitions between bands are smeared by 0.1 eV, and their lifetimes, which would smooth peaks and dips, are left out.", "A reflectance is a flat surface's at normal incidence, and the colour is that of its mirror reflection in daylight. They and ε are means over polarisations. The film is free-standing and has that mean ε, and the sunlight is AM1.5G. The sphere is far smaller than the wavelength, and a value for a range is a mean over photon energy.", "r²SCAN misplaces the f levels of La, so the transitions from or to them are unreliable.", "The lowest plasmon is taken as the first energy at which ε₁ rises through zero with an ε₂ under 2, or under 5 if that zero is sharp. The strongest peak of energy loss can lie far higher. Over 8 eV ε₁ often grazes zero, so the plasmon can be many eV wide, and another zero could have counted. Its energy hasn't been tested against measurement."], "structure": {"cell": {"a": 4.313, "c": 10.398}, "sites": [["La", "2g", 0, 0.5, 0.2496], ["Zn", "1a", 0, 0, 0], ["Zn", "1b", 0.5, 0.5, 0], ["Zn", "1c", 0.5, 0.5, 0.5], ["Zn", "2g", 0, 0.5, 0.6346], ["Zn", "2g", 0, 0.5, 0.8722], ["Ge", "1d", 0, 0, 0.5]], "relaxed_in": "r²SCAN", "starting_structure": "a calculated one from the Alexandria database"}, "values": {"unscreened_plasma_energy_of_free_electrons_eV": 4.45, "least_unscreened_plasma_energy_over_polarisations_eV": 3.43, "polarisation_of_plasmon_and_onset": "across c", "lowest_plasmon_eV": 13.01, "interband_onset_eV": null, "reflectance_percent": {"450 nm": 57, "550 nm": 57, "633 nm": 58, "650 nm": 58}, "permittivity_at_633_nm": {"ε1": -3.4, "ε2": 23}, "interband_ε2": {"0.5 eV": 90, "0.75 eV": 44, "1 eV": 30, "1.25 eV": 19, "1.5 eV": 20, "2 eV": 22, "3 eV": 11, "5 eV": 8.1}, "plasmonic_quality_−ε1/ε2_at_633_nm": 0.15, "colour_CIELAB": {"L*": 80, "a*": 0, "b*": 1, "C*": 1}, "sunlight_absorbed_by_an_opaque_piece_percent": 38, "daylight_through_a_10_nm_film_percent": 22, "width_of_hyperbolic_range_eV": 0.0, "absorption_of_a_small_sphere_in_water_um2_per_um3": {"400 to 700 nm": 16, "700 to 1350 nm": 6.0}, "mean_interband_ε2_from_800_to_2500_nm": 35}, "ground_state": {"method": "r²SCAN", "program": "dft", "energy_above_hull_meV_per_atom": 51, "magnetic_order": "none"}, "notes_on_the_results": {"notes": ["The free electrons' plasma energy is 4.45 eV (4.9 across c and 3.4 along c). The plasmon is given for light polarised across c, where the crystal conducts best. That polarisation's ε₁ first rises through zero at 1.40 eV, but with an ε₂ of 21 that is too damped to count as a plasmon. The lowest zero that is sharp, or has little loss, is the plasmon at 13.01 eV.", "Up to 8 eV, the mean ε₂ of the transitions between bands has a local peak of 24 at 1.8 eV. For light polarised across c, the ε₂ of the transitions between bands is already over 1 at 0.3 eV, the lowest energy that is looked at, so no onset is given. A clear window, in which it stays under 1 just above the plasmon, is looked for only where the plasmon lies under 5 eV.", "At 633 nm, by axis, ε is −4.9 + 27i across c and −0.56 + 15i along c. Depending on the polarisation, it reflects 62% across c and 50% along c, a contrast of 12 points.", "The absorption of a small sphere of it in water has no strong, clear peak between 0.5 and 5 eV, but rises to 66 μm² per μm³ by 5 eV. The sphere's plasmon needs ε₁ near −3.5 and a small ε₂.", "From 2.09 eV to 2.54 eV, ε₁ is negative for one polarisation and positive for another, and that is the widest of several such stretches. But to count as hyperbolic it has to be larger in size than ε₂ in both, and no such range is 0.05 eV wide. Within that stretch it comes nearest at 2.36 eV, where ε is −7.3 + 19i across c and 1.5 + 15i along c."]}, "run_times": {"this_property": ["r²SCAN single point with independent-particle optics (10 atoms, 294 k-points, 147-point k-mesh for the optics, 143 bands, k·p interpolation between the k-points): 89 s on 4 vCPUs (AMD EPYC)."]}}